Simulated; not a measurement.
{"series": "Binding of L, with a charge of 0, to give Pb(II) with 2 × L, at a net charge of +2", "what_changes": "the ligand L", "about": "These values are gathered from the members' own records, and the series may have further members that aren't given here. A pair of members is compared in the methods that have both. The methods disagree on it if two put it in opposite orders, each by more than any stated margin, and it's otherwise too close to tell if one is within that margin. Signs are counted likewise. A percentage is null where the mean size is within the margin. Agreement between methods doesn't show that they're right.", "quantities": [{"quantity": "log₁₀ K of binding, with 12 outer waters", "methods_and_checks": ["Single points in def2-TZVPD and SMD water, with any CCSD(T) in a local approximation (DLPNO) and near its basis limit, on B3LYP-D4's structures and vibrations of the lowest forms that a learned potential proposed, at 25 °C. Any CCSD(T) has ωB97M-V's outer waters. All methods share their arrangements, which scatter by about 6 kJ/mol a solute, so small differences between members may be chance. Against 553 binding constants that were measured, or follow from measured constants, ωB97M-V's values with 12 outer waters were 2.5 powers of ten off on average (50% of their mean size), with a mean error of +1.8. The other methods' average misses were: PBE0-D3(BJ) 3.3, r²SCAN-D4 2.9, CCSD(T) 2.5 (on 131). Between like-charged cases that differ only in the ion or the ligand, the 2741 changes were off by 67% of their measured mean size, and 92% of the 1754 of a power of ten or more had the right sign. Within one oxidation state, the 2708 changes were off by 67% of their measured mean size, and 92% of the 1736 of a power of ten or more had the right sign. The check of ωB97M-V, whose marks were 2 powers of ten, 50% and 85%, was missed."], "members": [{"member": "1,2,4-triazole, as C₂H₃N₃", "note": "[Pb(C₂H₃N₃)(H₂O)₅]²⁺ + C₂H₃N₃ ⇌ [Pb(C₂H₃N₃)₂(H₂O)₃]²⁺ + 2 H₂O.", "ωB97M-V": -1.2, "PBE0-D3(BJ)": 0.8, "r²SCAN-D4": -0.3, "CCSD(T)": -0.5}, {"member": "ammonia, as NH₃", "note": "[Pb(NH₃)(H₂O)₅]²⁺ + NH₃ ⇌ [Pb(NH₃)₂(H₂O)₃]²⁺ + 2 H₂O.", "ωB97M-V": 3.5, "PBE0-D3(BJ)": 3.5, "r²SCAN-D4": 3.3}, {"member": "ethanolamine, as C₂H₇NO", "note": "[Pb(C₂H₇NO)(H₂O)₃]²⁺ + C₂H₇NO ⇌ [Pb(C₂H₇NO)₂(H₂O)₂]²⁺ + H₂O. Its record lists a doubt.", "ωB97M-V": 2.9, "PBE0-D3(BJ)": 2.8, "r²SCAN-D4": 2.7}, {"member": "hydroxylamine, as NH₂OH", "note": "[Pb(NH₂OH)(H₂O)₅]²⁺ + NH₂OH ⇌ [Pb(NH₂OH)₂(H₂O)₄]²⁺ + H₂O.", "ωB97M-V": 0.6, "PBE0-D3(BJ)": 1.5, "r²SCAN-D4": 0.7}, {"member": "imidazole, as C₃H₄N₂", "note": "[Pb(C₃H₄N₂)(H₂O)₃]²⁺ + C₃H₄N₂ ⇌ [Pb(C₃H₄N₂)₂(H₂O)₂]²⁺ + H₂O.", "ωB97M-V": 0.5, "PBE0-D3(BJ)": 0.7, "r²SCAN-D4": -0.1, "CCSD(T)": 0.9}, {"member": "pyrazole, as C₃H₄N₂", "note": "[Pb(C₃H₄N₂)(H₂O)₅]²⁺ + C₃H₄N₂ ⇌ [Pb(C₃H₄N₂)₂(H₂O)₄]²⁺ + H₂O.", "ωB97M-V": 0.8, "PBE0-D3(BJ)": -0.2, "r²SCAN-D4": -0.1}], "agreement": {"margin": 0.5, "all methods": {"on_each_member's_sign": {"agree": 3, "disagree": 1, "too_close_to_tell": 2}, "on_each_pair's_order": {"agree": 10, "disagree": 1, "too_close_to_tell": 4}}, "PBE0-D3(BJ) against ωB97M-V": {"on_each_member's_sign": {"agree": 3, "disagree": 1, "too_close_to_tell": 2}, "on_each_pair's_order": {"agree": 10, "disagree": 1, "too_close_to_tell": 4}, "mean_difference": 0.333, "mean_absolute_difference_as_percent_of_the_mean_size": 44.2, "mean_absolute_difference_in_changes_between_members_as_percent_of_their_mean_size": 58.9}, "r²SCAN-D4 against ωB97M-V": {"on_each_member's_sign": {"agree": 3, "disagree": 0, "too_close_to_tell": 3}, "on_each_pair's_order": {"agree": 10, "disagree": 0, "too_close_to_tell": 5}, "mean_difference": -0.15, "mean_absolute_difference_as_percent_of_the_mean_size": 30.5, "mean_absolute_difference_in_changes_between_members_as_percent_of_their_mean_size": 35.9}, "CCSD(T) against ωB97M-V": {"on_each_member's_sign": {"agree": 0, "disagree": 0, "too_close_to_tell": 2}, "on_each_pair's_order": {"agree": 1, "disagree": 0}, "mean_difference": 0.55, "mean_absolute_difference_as_percent_of_the_mean_size": 64.7, "mean_absolute_difference_in_changes_between_members_as_percent_of_their_mean_size": 17.6}}}, {"quantity": "log₁₀ K of binding, with no outer waters", "methods_and_checks": ["Single points in def2-TZVPD and SMD water, with any CCSD(T) in a local approximation (DLPNO) and near its basis limit, on B3LYP-D4's structures and vibrations of the lowest forms that a learned potential proposed, at 25 °C. Each species' form was chosen by ωB97M-V, allowing for outer waters, and so needn't be its lowest without them, or in another method. Against 553 binding constants that were measured, or follow from measured constants, ωB97M-V's values with no outer waters were 9.3 powers of ten off on average (185% of their mean size), with a mean error of +9.3. The other methods' average misses were: PBE0-D3(BJ) 10.0, r²SCAN-D4 10.1, LC-ωPBE-D3(BJ) 10.4, CCSD(T) 9.1 (on 188). Between like-charged cases that differ only in the ion or the ligand, the 2741 changes were off by 121% of their measured mean size, and 93% of the 1754 of a power of ten or more had the right sign. Within one oxidation state, the 2708 changes were off by 120% of their measured mean size, and 93% of the 1736 of a power of ten or more had the right sign. The check of ωB97M-V, whose marks were 2 powers of ten, 50% and 85%, was missed."], "members": [{"member": "1,2,4-triazole, as C₂H₃N₃", "note": "[Pb(C₂H₃N₃)(H₂O)₅]²⁺ + C₂H₃N₃ ⇌ [Pb(C₂H₃N₃)₂(H₂O)₃]²⁺ + 2 H₂O.", "ωB97M-V": -0.8, "PBE0-D3(BJ)": 0.4, "r²SCAN-D4": -0.6, "LC-ωPBE-D3(BJ)": 0.6, "CCSD(T)": -0.1}, {"member": "ammonia, as NH₃", "note": "[Pb(NH₃)(H₂O)₅]²⁺ + NH₃ ⇌ [Pb(NH₃)₂(H₂O)₂]²⁺ + 3 H₂O.", "ωB97M-V": 5.0, "PBE0-D3(BJ)": 6.1, "r²SCAN-D4": 4.7, "LC-ωPBE-D3(BJ)": 6.8, "CCSD(T)": 5.9}, {"member": "ethanolamine, as C₂H₇NO", "note": "[Pb(C₂H₇NO)(H₂O)₄]²⁺ + C₂H₇NO ⇌ [Pb(C₂H₇NO)₂(H₂O)]²⁺ + 3 H₂O. Its record lists a doubt.", "ωB97M-V": 5.1, "PBE0-D3(BJ)": 6.0, "r²SCAN-D4": 4.8, "LC-ωPBE-D3(BJ)": 7.1, "CCSD(T)": 6.5}, {"member": "hydroxylamine, as NH₂OH", "note": "[Pb(NH₂OH)(H₂O)₅]²⁺ + NH₂OH ⇌ [Pb(NH₂OH)₂(H₂O)₃]²⁺ + 2 H₂O.", "ωB97M-V": 3.0, "PBE0-D3(BJ)": 4.3, "r²SCAN-D4": 3.4, "LC-ωPBE-D3(BJ)": 4.3, "CCSD(T)": 3.5}, {"member": "imidazole, as C₃H₄N₂", "note": "[Pb(C₃H₄N₂)(H₂O)₃]²⁺ + C₃H₄N₂ ⇌ [Pb(C₃H₄N₂)₂(H₂O)₂]²⁺ + H₂O.", "ωB97M-V": 1.1, "PBE0-D3(BJ)": 1.7, "r²SCAN-D4": 1.2, "LC-ωPBE-D3(BJ)": 2.3, "CCSD(T)": 1.5}, {"member": "pyrazole, as C₃H₄N₂", "note": "[Pb(C₃H₄N₂)(H₂O)₄]²⁺ + C₃H₄N₂ ⇌ [Pb(C₃H₄N₂)₂(H₂O)₄]²⁺.", "ωB97M-V": -0.8, "PBE0-D3(BJ)": -0.8, "r²SCAN-D4": -0.6, "LC-ωPBE-D3(BJ)": -0.8}], "agreement": {"margin": 0.5, "all methods": {"on_each_member's_sign": {"agree": 5, "disagree": 1}, "on_each_pair's_order": {"agree": 13, "disagree": 0, "too_close_to_tell": 2}}, "PBE0-D3(BJ) against ωB97M-V": {"on_each_member's_sign": {"agree": 5, "disagree": 0, "too_close_to_tell": 1}, "on_each_pair's_order": {"agree": 13, "disagree": 0, "too_close_to_tell": 2}, "mean_difference": 0.85, "mean_absolute_difference_as_percent_of_the_mean_size": 32.3, "mean_absolute_difference_in_changes_between_members_as_percent_of_their_mean_size": 17.4}, "r²SCAN-D4 against ωB97M-V": {"on_each_member's_sign": {"agree": 6, "disagree": 0}, "on_each_pair's_order": {"agree": 13, "disagree": 0, "too_close_to_tell": 2}, "mean_difference": 0.05, "mean_absolute_difference_as_percent_of_the_mean_size": 9.5, "mean_absolute_difference_in_changes_between_members_as_percent_of_their_mean_size": 10.5}, "LC-ωPBE-D3(BJ) against ωB97M-V": {"on_each_member's_sign": {"agree": 5, "disagree": 1}, "on_each_pair's_order": {"agree": 13, "disagree": 0, "too_close_to_tell": 2}, "mean_difference": 1.28, "mean_absolute_difference_as_percent_of_the_mean_size": 48.7, "mean_absolute_difference_in_changes_between_members_as_percent_of_their_mean_size": 24.4}, "CCSD(T) against ωB97M-V": {"on_each_member's_sign": {"agree": 4, "disagree": 0, "too_close_to_tell": 1}, "on_each_pair's_order": {"agree": 9, "disagree": 0, "too_close_to_tell": 1}, "mean_difference": 0.78, "mean_absolute_difference_as_percent_of_the_mean_size": 26.0, "mean_absolute_difference_in_changes_between_members_as_percent_of_their_mean_size": 15.3}}}, {"quantity": "the product's shortest bond from the centre to that ligand, in Å", "methods_and_checks": ["B3LYP-D4 in C-PCM water, with no outer waters. Each species' form was chosen by ωB97M-V, allowing for outer waters, and so needn't be its lowest without them, or in another method."], "members": [{"member": "1,2,4-triazole, as C₂H₃N₃", "note": "In [Pb(C₂H₃N₃)₂(H₂O)₃]²⁺.", "B3LYP-D4": 2.494}, {"member": "ammonia, as NH₃", "note": "In [Pb(NH₃)₂(H₂O)₂]²⁺.", "B3LYP-D4": 2.465}, {"member": "ethanolamine, as C₂H₇NO", "note": "In [Pb(C₂H₇NO)₂(H₂O)]²⁺.", "B3LYP-D4": 2.476}, {"member": "hydroxylamine, as NH₂OH", "note": "In [Pb(NH₂OH)₂(H₂O)₃]²⁺.", "B3LYP-D4": 2.384}, {"member": "imidazole, as C₃H₄N₂", "note": "In [Pb(C₃H₄N₂)₂(H₂O)₂]²⁺.", "B3LYP-D4": 2.419}, {"member": "pyrazole, as C₃H₄N₂", "note": "In [Pb(C₃H₄N₂)₂(H₂O)₄]²⁺.", "B3LYP-D4": 2.467}]}]}